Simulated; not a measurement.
{"material": "amorphous Ge₀.₆Al₀.₄O₁.₈ on 4H-SiC", "family": "amorphous insulators on GaN and silicon carbide", "design": {"channel": "4H-SiC", "host": "Ge", "guest": "Al", "share": 0.4, "nitrogen": 0}, "what": "one cell of amorphous Ge₀.₆Al₀.₄O₁.₈", "formula": "Al16Ge24O72", "method": "Quenched from the melt with the learned potential PET-MAD, which also gave the vibrations, and relaxed with its cell in r²SCAN (our DFT code). The gap with vibrations is from one snapshot, so its difference from the gap at rest is noisy. A gap is at Γ. It passes over one filled level for every 20 anions, and up to as many empty ones that are spread over fewer than ten atoms. The optical permittivity is from r²SCAN in VASP.", "check_against_measurements": {"summary": "Barriers for holes were compared with 18 photoemission values from three groups, mostly of simple oxides on GaN. A change of insulator within one group's values was 0.63 eV off, against 1.03 eV for predicting no change, but among the metal oxides alone it was hardly better than predicting no change. Barriers for electrons failed the same check (1.6 eV off, no better than no change), and oxynitrides, the interface's own dipole and the other properties are unchecked.", "properties": {"barrier for holes": {"bar": "missed, with an error in a change of 0.63 eV, where 0.5 was allowed and predicting no change gives 1.03", "least_change_taken_as_resolved": "0.65 eV"}}, "failed": {"barrier for electrons": "an error in a change of 1.63 eV, against a bar of 0.50 and 1.60 for predicting no change"}}, "known_limit": "Against 12 measured cases on GaN and SiC, ten of this method's conduction edges were within about 0.8 eV, as often high as low. MgO's was about 3 eV too low, and that of an oxide of Al and Ti 1.5 eV too high. So a change in the barrier for electrons between insulators was no better than predicting none.", "caveats": ["By our own rule, a cell is partly crystallised if its cations' strongest Bragg peak is over half a perfect crystal's. Glassy ones have 0.15 to 0.4 of it, and some lie between.", "The hybrid's gaps of these glasses can miss those of real films by about 2 eV either way. Silica's is 9.9 eV against a measured 8.9 (Afanas'ev and Stesmans, 2000), and MgO's barriers on GaN are 2.3 eV for holes and 0.1 for electrons, against a measured 1.2 and 2.8 (Supardan and colleagues, 2019)."], "quench_ps": 14.4, "partly_crystallised": false, "density_g_cm3": 3.261, "optical_permittivity_zz": 2.556, "gap_ev": {"r2scan": 3.622, "hse06": 4.806, "dielectric_dependent_pbe0": 7.053, "dielectric_dependent_pbe0_with_vibrations": 6.764}, "cations": {"Al": {"anions_around": 4.312, "median_bond_angstrom": 1.8}, "Ge": {"anions_around": 4.042, "median_bond_angstrom": 1.747}}, "largest_force_left_ev_angstrom": 0.035, "structure_from_learned_potential": {"lattice_angstrom": [[12.082, 0.0, 0.0], [0.0, 12.082, 0.0], [0.0, 0.0, 12.082]], "sites_fractional": [["O", 0.9035, 0.2389, 0.6437], ["O", 0.0936, 0.2009, 0.1983], ["O", 0.8024, 0.1826, 0.2696], ["O", 0.1397, 0.7367, 0.5118], ["Ge", 0.702, 0.4067, 0.4982], ["Ge", 0.8662, 0.0926, 0.1775], ["Al", 0.7876, 0.6234, 0.5719], ["Ge", 0.6386, 0.403, 0.0828], ["O", 0.1611, 0.5591, 0.6455], ["O", 0.5544, 0.7104, 0.8336], ["O", 0.8041, 0.382, 0.3997], ["Ge", 0.6087, 0.2344, 0.6668], ["O", 0.4799, 0.1386, 0.0863], ["O", 0.6735, 0.3682, 0.2155], ["O", 0.9373, 0.6282, 0.5916], ["Ge", 0.4187, 0.3698, 0.7938], ["Al", 0.8113, 0.8577, 0.098], ["O", 0.2831, 0.1215, 0.7446], ["O", 0.766, 0.4845, 0.5987], ["Al", 0.9437, 0.5266, 0.1853], ["O", 0.9214, 0.8032, 0.2075], ["Al", 0.0819, 0.4835, 0.3733], ["O", 0.1189, 0.1208, 0.9901], ["Ge", 0.7723, 0.9624, 0.8638], ["O", 0.2804, 0.0258, 0.1554], ["O", 0.1868, 0.9504, 0.5559], ["Ge", 0.1177, 0.4873, 0.0005], ["O", 0.6924, 0.2764, 0.7708], ["O", 0.2549, 0.461, 0.0518], ["O", 0.8843, 0.2769, 0.8884], ["O", 0.4639, 0.2982, 0.6714], ["O", 0.5073, 0.4783, 0.8309], ["O", 0.9564, 0.0354, 0.5533], ["Al", 0.1668, 0.3123, 0.1554], ["O", 0.3616, 0.6643, 0.5534], ["O", 0.9777, 0.832, 0.6645], ["O", 0.1233, 0.5453, 0.8738], ["O", 0.2426, 0.9805, 0.9152], ["O", 0.9067, 0.389, 0.1915], ["Ge", 0.9747, 0.9744, 0.6831], ["Ge", 0.3867, 0.4987, 0.0985], ["Ge", 0.6207, 0.6189, 0.3842], ["O", 0.4321, 0.2556, 0.8803], ["Ge", 0.2036, 0.0802, 0.6221], ["O", 0.8251, 0.6125, 0.2067], ["O", 0.6985, 0.7691, 0.1022], ["O", 0.7833, 0.9805, 0.1636], ["O", 0.8794, 0.0171, 0.779], ["Ge", 0.609, 0.7853, 0.7202], ["O", 0.7038, 0.7114, 0.6432], ["Ge", 0.1905, 0.002, 0.0458], ["Al", 0.746, 0.2219, 0.8938], ["Ge", 0.4559, 0.6118, 0.8685], ["O", 0.8377, 0.8778, 0.9587], ["O", 0.5421, 0.7325, 0.4231], ["O", 0.1548, 0.4155, 0.2638], ["O", 0.5991, 0.6053, 0.2421], ["Ge", 0.2273, 0.9363, 0.4171], ["Al", 0.4089, 0.1542, 0.6736], ["O", 0.7641, 0.6488, 0.4203], ["Ge", 0.4388, 0.7815, 0.5112], ["Ge", 0.0365, 0.8931, 0.2274], ["O", 0.716, 0.0842, 0.9129], ["Al", 0.2281, 0.537, 0.7785], ["O", 0.9893, 0.2098, 0.4054], ["O", 0.9041, 0.1594, 0.0589], ["O", 0.3119, 0.319, 0.4068], ["Ge", 0.8045, 0.3255, 0.2681], ["O", 0.9323, 0.7886, 0.4259], ["O", 0.0313, 0.5646, 0.0816], ["O", 0.3056, 0.2691, 0.1527], ["Ge", 0.2272, 0.6243, 0.531], ["Al", 0.2914, 0.4331, 0.3276], ["O", 0.3368, 0.1233, 0.549], ["O", 0.5921, 0.4925, 0.4477], ["Al", 0.3246, 0.1792, 0.4126], ["O", 0.6514, 0.2869, 0.9938], ["O", 0.126, 0.1963, 0.5856], ["O", 0.083, 0.3452, 0.0308], ["Ge", 0.6966, 0.6355, 0.1404], ["Al", 0.0185, 0.5015, 0.6177], ["Ge", 0.3706, 0.1404, 0.1784], ["Al", 0.0741, 0.1349, 0.3175], ["Al", 0.0089, 0.2226, 0.9791], ["Al", 0.1713, 0.0952, 0.8486], ["O", 0.0936, 0.9042, 0.0956], ["O", 0.3805, 0.5058, 0.2398], ["O", 0.0726, 0.2222, 0.8312], ["O", 0.5003, 0.8339, 0.6312], ["Al", 0.5012, 0.2485, 0.0032], ["O", 0.2843, 0.405, 0.7707], ["O", 0.5446, 0.1061, 0.6721], ["Ge", 0.9641, 0.295, 0.7637], ["O", 0.0323, 0.4355, 0.4951], ["O", 0.3315, 0.6332, 0.8032], ["O", 0.9821, 0.0266, 0.2642], ["O", 0.104, 0.0237, 0.7332], ["Al", 0.8874, 0.6931, 0.3241], ["O", 0.6499, 0.2778, 0.536], ["O", 0.2195, 0.5398, 0.4136], ["O", 0.3576, 0.8711, 0.4271], ["O", 0.49, 0.3894, 0.0693], ["Ge", 0.0002, 0.7559, 0.5454], ["O", 0.9925, 0.5835, 0.3146], ["O", 0.2023, 0.0815, 0.3785], ["Ge", 0.9872, 0.1789, 0.5424], ["O", 0.6732, 0.8992, 0.7783], ["O", 0.1412, 0.8645, 0.3241], ["O", 0.6866, 0.5309, 0.0384], ["O", 0.4125, 0.1254, 0.314], ["O", 0.9873, 0.4315, 0.7366], ["O", 0.4409, 0.6066, 0.017]]}, "structure_after_r2scan": {"lattice_angstrom": [[11.697, 0.259, -0.275], [0.259, 12.019, 0.295], [-0.275, 0.295, 12.07]], "sites_fractional": [["O", 0.9175, 0.2521, 0.6404], ["O", 0.078, 0.2125, 0.1701], ["O", 0.7799, 0.182, 0.2752], ["O", 0.1453, 0.7367, 0.5098], ["Ge", 0.7005, 0.4093, 0.5074], ["Ge", 0.8324, 0.094, 0.1788], ["Al", 0.7881, 0.6288, 0.5695], ["Ge", 0.6391, 0.4042, 0.0868], ["O", 0.1672, 0.553, 0.6431], ["O", 0.5692, 0.6903, 0.833], ["O", 0.806, 0.3692, 0.4178], ["Ge", 0.6179, 0.2369, 0.688], ["O", 0.4964, 0.1254, 0.106], ["O", 0.6723, 0.3864, 0.2265], ["O", 0.9424, 0.6309, 0.5875], ["Ge", 0.417, 0.3582, 0.8085], ["Al", 0.8012, 0.8608, 0.0898], ["O", 0.296, 0.1011, 0.7427], ["O", 0.7666, 0.4904, 0.6019], ["Al", 0.9347, 0.5263, 0.1861], ["O", 0.9132, 0.8059, 0.2019], ["Al", 0.0832, 0.4726, 0.3786], ["O", 0.0976, 0.1123, 0.9789], ["Ge", 0.7711, 0.9643, 0.8564], ["O", 0.2779, 0.0217, 0.1578], ["O", 0.1857, 0.9501, 0.5505], ["Ge", 0.1028, 0.4982, 0.9926], ["O", 0.7019, 0.2833, 0.7918], ["O", 0.2406, 0.4592, 0.0671], ["O", 0.9127, 0.2595, 0.8895], ["O", 0.4588, 0.2915, 0.6859], ["O", 0.5118, 0.4636, 0.8401], ["O", 0.95, 0.0569, 0.5377], ["Al", 0.1729, 0.325, 0.1485], ["O", 0.3742, 0.6532, 0.5431], ["O", 0.9762, 0.8414, 0.6502], ["O", 0.1238, 0.5753, 0.8758], ["O", 0.2473, 0.9809, 0.9205], ["O", 0.9038, 0.3873, 0.203], ["Ge", 0.9676, 0.9847, 0.667], ["Ge", 0.383, 0.494, 0.1], ["Ge", 0.6165, 0.6233, 0.3747], ["O", 0.4363, 0.2403, 0.8961], ["Ge", 0.2093, 0.0745, 0.6197], ["O", 0.8144, 0.6176, 0.2046], ["O", 0.6862, 0.7754, 0.0768], ["O", 0.759, 0.9794, 0.1572], ["O", 0.8632, 0.0183, 0.7566], ["Ge", 0.6117, 0.7806, 0.7241], ["O", 0.7121, 0.721, 0.6424], ["Ge", 0.1863, 0.9983, 0.0446], ["Al", 0.7681, 0.2156, 0.9162], ["Ge", 0.4615, 0.6014, 0.8652], ["O", 0.8509, 0.8861, 0.9593], ["O", 0.5488, 0.7399, 0.4242], ["O", 0.157, 0.4044, 0.2718], ["O", 0.5833, 0.6269, 0.2324], ["Ge", 0.2235, 0.9423, 0.4127], ["Al", 0.4205, 0.1424, 0.676], ["O", 0.7643, 0.6481, 0.4152], ["Ge", 0.4409, 0.7796, 0.5099], ["Ge", 0.0275, 0.8961, 0.2224], ["O", 0.7147, 0.0835, 0.9109], ["Al", 0.227, 0.545, 0.7831], ["O", 0.9853, 0.2267, 0.3854], ["O", 0.8682, 0.1743, 0.0623], ["O", 0.3354, 0.3121, 0.4115], ["Ge", 0.8043, 0.3239, 0.2846], ["O", 0.9279, 0.7917, 0.4155], ["O", 0.0095, 0.5658, 0.074], ["O", 0.3071, 0.2572, 0.1579], ["Ge", 0.2342, 0.6178, 0.5294], ["Al", 0.3005, 0.4296, 0.334], ["O", 0.3488, 0.1087, 0.5494], ["O", 0.588, 0.4951, 0.4383], ["Al", 0.3338, 0.1717, 0.4142], ["O", 0.6627, 0.2833, 0.0111], ["O", 0.139, 0.196, 0.5612], ["O", 0.077, 0.3543, 0.0207], ["Ge", 0.6817, 0.6435, 0.1294], ["Al", 0.0217, 0.4979, 0.6195], ["Ge", 0.3779, 0.1258, 0.1859], ["Al", 0.0654, 0.1457, 0.2983], ["Al", 0.0056, 0.222, 0.0232], ["Al", 0.1735, 0.0958, 0.8418], ["O", 0.09, 0.9011, 0.0951], ["O", 0.383, 0.5023, 0.2411], ["O", 0.12, 0.2309, 0.7976], ["O", 0.493, 0.8303, 0.6339], ["Al", 0.514, 0.2363, 0.0182], ["O", 0.2794, 0.4093, 0.8046], ["O", 0.5654, 0.1044, 0.6846], ["Ge", 0.9879, 0.2931, 0.7662], ["O", 0.0341, 0.4266, 0.5018], ["O", 0.3369, 0.6364, 0.7886], ["O", 0.9721, 0.0357, 0.2494], ["O", 0.1008, 0.0262, 0.725], ["Al", 0.8832, 0.6932, 0.3207], ["O", 0.6451, 0.2859, 0.5544], ["O", 0.2223, 0.5308, 0.4173], ["O", 0.357, 0.8723, 0.4196], ["O", 0.4876, 0.3811, 0.0741], ["Ge", 0.0016, 0.7604, 0.5394], ["O", 0.9921, 0.5796, 0.3131], ["O", 0.1982, 0.0889, 0.366], ["Ge", 0.9907, 0.1995, 0.5291], ["O", 0.6627, 0.8927, 0.7912], ["O", 0.1336, 0.869, 0.3259], ["O", 0.6759, 0.5347, 0.0355], ["O", 0.4198, 0.1053, 0.3237], ["O", 0.9947, 0.4357, 0.7454], ["O", 0.4311, 0.5999, 0.0116]]}, "run_times": ["r²SCAN and HSE06 on the channel's crystal in our DFT code (8 atoms): 8 s on 16 vCPUs (Intel Xeon).", "melt, quench and vibrations of the glass with PET-MAD, 6 runs (112 atoms): 2,410 to 2,509 s each on 4 vCPUs (AMD EPYC).", "r²SCAN relaxation of the glass in our DFT code, 6 runs (112 atoms): 117 to 485 s each on 16 vCPUs (AMD EPYC, Intel Xeon).", "levels of the glass in our DFT code, once with HSE06 and twice with dielectric-dependent PBE0, 6 runs (112 atoms): 287 to 1,444 s each on 16 vCPUs (AMD EPYC, Intel Xeon).", "melt and quench of the insulator on the channel with PET-MAD, 10 runs (292 atoms): 1,281 to 2,148 s each on 16 vCPUs (AMD EPYC, Intel Xeon).", "r²SCAN relaxation of the stack in our DFT code, 10 runs (388 atoms): 254 to 782 s each on 16 vCPUs (Intel Xeon)."]}